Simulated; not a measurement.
{"material": "amorphous In₄₈Ga₃₆Sn₁₆ oxide", "nominal_atomic_percent": {"Ga": 13.95, "In": 18.6, "O": 61.24, "Sn": 6.2}, "how_its_cells_were_made": "The learned potential PET-MAD-S 1.6 cooled 6 melts of about 98 atoms (starting temperature 3100 to 3700 K) at 69 to 81 K/ps, with its pressure corrected to DFT's, to 45% of their starting temperature, and then to 300 K in a few ps. VASP, in r²SCAN+rVV10 without spin, then relaxed each glass's atoms and volume at 0 K. Springs kept the hot anions from pairing. So fast a quench leaves more disorder than a real glass has, and the composition may really crystallise or unmix.", "cell": "Number 3 of 6. One cell's values scatter about the glass's.", "atoms_in_the_cell": {"Ga": 13, "In": 19, "O": 60, "Sn": 6}, "structure": {"method": "A learned potential's quench, last relaxed in r²SCAN+rVV10 by our DFT code.", "cubic_cell_side_angstrom": 10.77, "positions_angstrom": {"Ga": [[8.95, 6.69, 10.7], [8.49, 3.58, 10.11], [1.21, 8.79, 4.84], [3.99, 4.63, 7.12], [3.34, 7.08, 5.4], [10.0, 4.28, 7.52], [1.1, 6.8, 7.33], [9.12, 8.59, 8.02], [9.15, 9.75, 5.01], [5.82, 10.76, 0.47], [5.44, 3.75, 1.24], [8.34, 4.52, 2.71], [2.66, 2.14, 0.67]], "In": [[3.73, 9.18, 2.71], [3.12, 5.9, 2.38], [3.23, 2.96, 4.38], [8.98, 6.41, 5.16], [1.91, 8.16, 0.05], [5.41, 2.87, 9.11], [6.0, 5.35, 4.37], [6.43, 8.45, 5.41], [5.46, 7.0, 0.29], [0.97, 4.95, 10.18], [0.87, 0.16, 2.71], [7.68, 2.68, 5.73], [4.09, 10.44, 5.73], [10.7, 1.46, 5.75], [10.38, 0.56, 9.97], [0.45, 3.54, 2.58], [0.25, 7.22, 2.59], [6.97, 6.03, 8.15], [4.93, 9.24, 8.4]], "O": [[1.47, 9.09, 2.0], [8.65, 0.55, 6.16], [10.23, 8.0, 4.39], [2.69, 5.85, 6.65], [8.65, 7.11, 8.95], [2.61, 10.0, 4.27], [1.32, 6.67, 9.16], [9.05, 3.14, 1.69], [2.03, 7.29, 3.97], [2.1, 4.46, 3.52], [3.09, 0.15, 7.52], [7.98, 4.52, 4.63], [2.06, 8.3, 6.41], [9.95, 5.39, 3.07], [1.41, 6.36, 1.11], [8.36, 4.41, 8.36], [6.36, 9.06, 0.99], [6.89, 6.42, 6.11], [9.66, 4.99, 10.68], [5.47, 9.82, 3.96], [10.07, 0.46, 1.27], [8.42, 8.55, 6.23], [5.29, 4.89, 8.37], [8.47, 10.03, 3.26], [6.88, 1.07, 1.53], [4.65, 4.2, 5.47], [10.34, 1.85, 3.62], [5.86, 0.29, 9.44], [6.17, 10.13, 6.95], [0.69, 3.67, 8.47], [4.53, 8.31, 6.24], [8.81, 1.86, 9.47], [5.88, 7.57, 9.14], [6.58, 4.72, 2.45], [7.42, 6.67, 0.94], [1.84, 2.31, 5.94], [7.32, 1.79, 3.91], [4.49, 6.71, 3.93], [0.04, 8.49, 7.46], [10.41, 5.86, 6.64], [9.63, 3.12, 6.2], [2.12, 1.75, 2.43], [3.58, 3.09, 8.06], [0.62, 9.52, 9.87], [9.61, 7.97, 1.17], [0.44, 0.63, 7.76], [4.38, 2.5, 0.13], [1.77, 1.37, 9.96], [3.75, 7.8, 1.22], [6.62, 2.22, 7.46], [1.52, 3.62, 0.79], [4.37, 0.15, 1.66], [0.14, 10.35, 4.81], [6.72, 3.67, 10.58], [8.68, 10.05, 8.99], [7.46, 7.4, 3.78], [3.11, 8.81, 9.2], [4.72, 2.9, 2.76], [4.41, 5.26, 0.87], [4.58, 1.45, 4.92]], "Sn": [[1.59, 9.65, 8.1], [8.68, 1.27, 2.45], [7.52, 0.54, 8.02], [7.85, 8.4, 2.11], [1.96, 2.02, 8.0], [5.53, 1.09, 3.18]]}}, "density": {"method": "The volume that VASP's r²SCAN+rVV10 gave after the learned potential's quench.", "known_error": "It was 4% from the measured density (root mean square) in 45 oxide glasses and dense films.", "g_per_cm3": 6.33}, "thermal_conductivity": {"method": "Calculated by the harmonic theory of Allen and Feldman, in r²SCAN+rVV10 without spin, by our plane-wave PAW DFT code. That relaxed the cell's atoms again at its volume, to 0.003 eV/Å, and found its force constants by perturbation theory, at 500 eV and Γ. They were interpolated to 4×4×4 wavevectors, with the long-ranged forces of the Born charges. A mode's diffusivity sums its couplings to the others by the heat flux, and we gave that sum's delta function a Gaussian's standard deviation of 1 meV, which is four spacings of the lower half of the modes. The modes have Bose–Einstein statistics, and the structure is frozen at every temperature. Anharmonicity, the long free paths of sound waves, any electrons' heat and a film's interfaces are left out.", "known_error": "It usually reads low, and it failed its check on films. For about 55 bulk oxide glasses at room temperature, it gave a median 0.8 of the measured value, and 0.65 to 1.1 for eight in ten. About a quarter of those were measured as diffusivities, which we multiplied by our own heat capacities. For 19 oxide and nitride films the median was 0.8 too, but that range was 0.5 to 1.6, and it predicted the changes between one laboratory's films no better than assuming none. In–Zn and In–Ga–Zn oxides read 0.45 to 0.75, and no oxide of Hf or Zr could be checked. Other temperatures are nearly unchecked, and the cold values can be much lower still, as Si₃N₄'s was at 100 K.", "at_300_k_w_per_m_k": 0.794, "along_x_y_and_z_at_300_k_w_per_m_k": [0.845, 0.76, 0.777], "by_temperature_w_per_m_k": {"100 K": 0.445, "150 K": 0.586, "200 K": 0.682, "250 K": 0.748, "300 K": 0.794, "400 K": 0.85, "500 K": 0.88, "600 K": 0.898}}, "dielectric_response": {"method": "Perturbation theory in r²SCAN+rVV10 by our DFT code, on a shifted 2×2×2 mesh, with the ions' part from the harmonic modes at Γ. One soft mode can dominate that part in a cell.", "known_error": "These weren't themselves checked against measurements. In 356 oxide cells both constants were a median 2% above those of a method in VASP, whose static constant erred by about 25% against measured oxides. That one was 1.6 to 1.8 times too high for five of nine films with much La or Zr, and only 0.4 to 0.6 of the four highest measured constants, those of Nb₂O₅, SrTa₂O₆, LaLuO₃ and a bismuth borate.", "electronic_dielectric_constant": 4.14, "static_dielectric_constant": 13.8, "mean_born_charges_e": {"Ga": 2.97, "In": 3.29, "O": -2.08, "Sn": 3.96}}, "run_times": ["r²SCAN+rVV10 relaxation, perturbation theory with a field and Allen–Feldman sums in our DFT code (98 atoms): 586 s on 16 vCPUs (AMD EPYC)."]}